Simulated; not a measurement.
{"formula": "Mn3Sc3Se8", "space_group": "R-3m", "property": "electric field gradients and quadrupole couplings", "method": {"name": "r²SCAN", "program": "dft", "known_error": "In our tests on 74 crystals, none a known magnet or with a U, 83 quadrupole couplings lay typically 10% from the measured ones, but small ones can be far off, and in four salts with nearly degenerate d orbitals Fe's Mössbauer splittings were mostly 1.6 to 3 times too large."}, "notes": ["The gradients are for atoms at rest. Vzz is the tensor's principal value of largest size. A coupling is the size of eQVzz/h, for the isotope's tabulated quadrupole moment Q (Stone, IAEA, INDC(NDS)-0833, 2021). A site's number counts its element's sites in the structure's order.", "The remaining notes are on the crystal's structure and ground state.", "r²SCAN can choose the wrong magnetic order, or give one to a crystal that really has none."], "caution": "Some of these results are doubtful; see the notes after them.", "values": {"sites": {"Mn1": {"Vzz_1e21_V_per_m2": 1.0, "asymmetry": 0.97, "isotope": "55Mn", "quadrupole_coupling_size_MHz": 7.97, "highest_NQR_line_MHz": 2.12}, "Mn2": {"Vzz_1e21_V_per_m2": -1.07, "asymmetry": 0.1, "isotope": "55Mn", "quadrupole_coupling_size_MHz": 8.51, "highest_NQR_line_MHz": 2.55}, "Sc": {"Vzz_1e21_V_per_m2": 1.05, "asymmetry": 0.76, "isotope": "45Sc", "quadrupole_coupling_size_MHz": 5.6, "highest_NQR_line_MHz": 1.13}, "Se1": {"Vzz_1e21_V_per_m2": 5.68, "asymmetry": 0.08}, "Se2": {"Vzz_1e21_V_per_m2": 13.3, "asymmetry": 0.55}}}, "structure": {"cell": {"a": 7.813, "c": 19.075}, "sites": [["Mn", "3a", 0, 0, 0], ["Mn", "6c", 0, 0, 0.3751], ["Sc", "9d", 0.5, 0, 0.5], ["Se", "6c", 0, 0, 0.2438], ["Se", "18h", 0.1563, 0.8437, 0.0834]], "relaxed_in": "r²SCAN", "starting_structure": "a calculated one from the Alexandria database"}, "ground_state": {"method": "r²SCAN", "program": "dft", "energy_above_hull_meV_per_atom": 24, "magnetic_order": "antiferromagnetic"}, "notes_on_the_results": {"notes": ["The gradients are those of the magnetic state, whose order, uneven filling of the orbitals or slight distortion can give a site a gradient or an asymmetry that the structure's symmetry forbids. Where it makes a site's atoms differ, the largest is given. Vzz runs from −0.50 to +1.05 at Sc and from +7.0 to +13.3 at Se2. An NQR line leaves out the hyperfine field of that order, which would split it.", "Where the asymmetry is near 1, Vzz's sign and axis say little.", "The remaining notes are on the crystal's structure and ground state.", "In its magnetic order, a distortion strains the crystal by up to 2.1% and shifts atoms by up to 0.09 Å, which is averaged out in the structure that is given.", "Calculated moments can open a gap as narrow as this crystal's in one that is really a metal, as r²SCAN's do in TaSe₂, though a real gap may also be wider."]}, "run_times": {"this_property": ["r²SCAN single point with electric field gradients (28 atoms, 200 k-points, spin-polarised): 61 s on 16 vCPUs (AMD EPYC)."]}}